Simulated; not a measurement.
{"series": "the passivants of one bond (at As7–As8, one of the stack's own As–As bonds) in a stack of Al₂O₃ on As-terminated In₀.₅Ga₀.₅As(001), by the passivant", "what_changes": "the passivant", "about": "These values are gathered from the members' own records, and the series may have further members that aren't given here. A pair of members is compared in the methods that have both. The methods disagree on it if two put it in opposite orders, each by more than any stated margin, and it's otherwise too close to tell if one is within that margin. Signs are counted likewise. A percentage is null where the mean size is within the margin. Agreement between methods doesn't show that they're right.", "quantities": [{"quantity": "the binding energy against the free atoms or radicals, in eV, with the Fermi level at mid-gap in In₀.₅Ga₀.₅As", "methods_and_checks": ["Plane-wave PAW DFT, with waves that fade out about a cutoff of 510 eV and end at 561, the one k-point (¼, ¼, ¼) and 0.01 eV of Gaussian smearing. The meta-GGA r²SCAN and the screened hybrid HSE06 each relaxed all the atoms, at a fixed lattice. The learned potential PET-MAD proposed the forms. Each defect is in its lowest held charge, and a group such as OH is whole unless a note says otherwise. A layer's band edges are calculated apart, in the same functional on a k-mesh, and lined up by the potential at its inner atoms. They are the bulk material's, and lack a thin layer's confinement, though a monolayer's are those of the lone sheet. A crystal's have r²SCAN's shift from spin–orbit coupling, which nothing else has, and a glass's lie in the tails of its bands. Against 10 measured activation energies of H₂'s reaction with dangling bonds and of the H's loss, with zero-point terms, HSE06 was 0.35 eV off on average (16% of their size). That missed our marks, but beat predicting no change between like cases. The others' mean misses were: HISS 0.36 eV (17%), r²SCAN 0.39 eV (18%). At the Si and Ge of a channel, its barriers counted from H₂ in the gas were on average 0.33 eV too low (21%), and its energies to free an H atom 0.48 eV too high (18%). Some of the measured barriers count from H₂ dissolved in the oxide, which could move that first error by 0.1 eV (6%) either way. Those are all in Si, SiGe, SiC or SiO₂, and no other material's, passivant's or step's energy was checked. r²SCAN's anharmonic X–H stretches were on average 2.6% from 12 measured ones, some of them on free surfaces. That failed our check, as it did no better between like cases than predicting no change. Against 10 measured levels of dangling bonds at Si and SiC under SiO₂, HSE06 was 0.58 eV off on average (28% of the gap). That failed our check, as it did no better between like cases than predicting no change. On Si its +1/0 levels were on average 0.31 eV too low (28%), and its 0/−1 levels 0.13 eV too high (12%). On SiC those of a C adatom over a second-layer C, which may not be the measured centre, were 2.01 eV too high (62%). Against 46 measured levels of main-group defects in bulk crystals, placed in the middle of such stacks' channels, HSE06 gave a value for 43, and was 0.13 eV off on average (7% of the gap). That missed our marks, but beat predicting no change between like cases. Against 24 measured levels of transition metals placed likewise, HSE06 was 0.18 eV off on average (13% of the gap). That passed our check. Against 9 measured levels in insulators, which are less surely assigned, HSE06 gave a value for 7, and was 0.54 eV off on average (8% of the insulator's calculated gap), mostly too low. That missed our marks, but beat predicting no change between like cases. Against 36 measured valence offsets at insulators, HSE06 was 0.73 eV off on average (36% of their size), mostly too low. That missed our marks, but beat predicting no change between like cases. HSE06's isotropic hyperfine couplings were a median of 22% from 9 measured ones. That missed our marks, but beat predicting no change between like cases. For Al₂O₃ on As-terminated In₀.₅Ga₀.₅As(001), the HSE06 barrier for holes from In₀.₅Ga₀.₅As into amorphous Al₂O₃, as a mean over its interfaces, is 1.17 eV (44%) over one laboratory's measurement. For Al₂O₃ on As-terminated In₀.₅Ga₀.₅As(001), the HSE06 barrier for electrons from the valence edge of In₀.₅Ga₀.₅As into amorphous Al₂O₃, as a mean over its interfaces, is 1.76 eV (52%) under the median of 2 laboratories' measurements. On Al₂O₃ on As-terminated In₀.₅Ga₀.₅As(001): Its faces' As was allowed to bond to the film's metal but not to O, which sets a large dipole. Seven As atoms there are threefold. In HSE06 the film's bands, and probably its defects' levels with them, lie 1.7 eV lower against the channel than on a cation-terminated (001) face, and the barrier for electrons is 1.1 eV in place of 2.8. Measured barriers are nearer the latter."], "members": [{"member": "2 F", "note": "At mid-gap HSE06 has the charge 0 when bare, and −1 with the passivant. In HSE06's charge −1 the passivant has left the defect's own atoms, and bonds to In13, Al115 and Al233. In HSE06's charge −2 the passivant has left the defect's own atoms, and bonds to In13, Al115 and Al233. Bare: In r²SCAN charge 0 lies 0.49 eV lower, by its relaxation alone, once the clean stack itself has rebonded, which isn't counted here. Bare: In HSE06 these atoms have left their sites in the clean stack, by up to 1.9 Å: in charge +1, As8. The energies and levels of such a charge include that rearrangement. With the passivant: In HSE06 these atoms have left their sites in the clean stack, by up to 2.0 Å: in charge 0, As7 and As8; in charge −1 and −2, As8. The energies and levels of such a charge include that rearrangement.", "HSE06": 8.95, "HISS": 9.4, "r²SCAN": 9.56}, {"member": "2 H", "note": "In HSE06's charge +2 the passivant has left the defect's own atoms, and bonds to O167 and O176. Bare: In r²SCAN charge 0 lies 0.49 eV lower, by its relaxation alone, once the clean stack itself has rebonded, which isn't counted here. Bare: In HSE06 these atoms have left their sites in the clean stack, by up to 1.9 Å: in charge +1, As8. The energies and levels of such a charge include that rearrangement. With the passivant: In HSE06 these atoms have left their sites in the clean stack, by up to 1.9 Å: in charge +2, As8 and Al111. The energies and levels of such a charge include that rearrangement.", "HSE06": 5.01, "HISS": 5.17, "r²SCAN": 5.19}, {"member": "F", "note": "At mid-gap HSE06 has the charge 0 when bare, and −1 with the passivant. In HSE06's charge +1 the passivant has left the defect's own atoms, and bonds to Al115 and Al147. In HSE06's charge 0 the passivant has left the defect's own atoms, and bonds to Al115. In HSE06's charge −1 the passivant has left the defect's own atoms, and bonds to Al115 and Al142. In HSE06's charge +1 the named bond is still whole, and another has broken. Bare: In r²SCAN charge 0 lies 0.49 eV lower, by its relaxation alone, once the clean stack itself has rebonded, which isn't counted here. Bare: In HSE06 these atoms have left their sites in the clean stack, by up to 1.9 Å: in charge +1, As8. The energies and levels of such a charge include that rearrangement. With the passivant: In HSE06 these atoms have left their sites in the clean stack, by up to 2.5 Å: in charge +1, As5; in charge 0 and −1, As8. The energies and levels of such a charge include that rearrangement. With the passivant: In HSE06's charge 0 and −1 one of the stack's own H atoms has left its bond (As8–H108), which makes another defect. Its energy and levels include that reaction. ", "HSE06": 4.94, "HISS": 5.07, "r²SCAN": 5.3}, {"member": "H", "note": "At mid-gap HSE06 has the charge 0 when bare, and +1 with the passivant. In HSE06's charge +2 the passivant has left the defect's own atoms, and bonds to O167. In HSE06's charge +1 the passivant has left the defect's own atoms, and bonds to As1. Bare: In r²SCAN charge 0 lies 0.49 eV lower, by its relaxation alone, once the clean stack itself has rebonded, which isn't counted here. Bare: In HSE06 these atoms have left their sites in the clean stack, by up to 1.9 Å: in charge +1, As8. The energies and levels of such a charge include that rearrangement. With the passivant: In HSE06 these atoms have left their sites in the clean stack, by up to 1.9 Å: in charge +2, 0 and −1, As8. The energies and levels of such a charge include that rearrangement.", "HSE06": 2.74, "HISS": 2.78, "r²SCAN": 2.73}], "agreement": {"margin": 0.05, "all methods": {"on_each_member's_sign": {"agree": 4, "disagree": 0}, "on_each_pair's_order": {"agree": 5, "disagree": 1}}, "HISS against HSE06": {"on_each_member's_sign": {"agree": 4, "disagree": 0}, "on_each_pair's_order": {"agree": 6, "disagree": 0}, "mean_difference": 0.195, "mean_absolute_difference_as_percent_of_the_mean_size": 3.6, "mean_absolute_difference_in_changes_between_members_as_percent_of_their_mean_size": 6.7}, "r²SCAN against HSE06": {"on_each_member's_sign": {"agree": 4, "disagree": 0}, "on_each_pair's_order": {"agree": 5, "disagree": 1}, "mean_difference": 0.285, "mean_absolute_difference_as_percent_of_the_mean_size": 5.4, "mean_absolute_difference_in_changes_between_members_as_percent_of_their_mean_size": 10.9}}}, {"quantity": "the energy that passivation takes up, in eV, with atoms exchanged with their elements and the Fermi level at mid-gap in In₀.₅Ga₀.₅As", "methods_and_checks": ["Plane-wave PAW DFT, with waves that fade out about a cutoff of 510 eV and end at 561, the one k-point (¼, ¼, ¼) and 0.01 eV of Gaussian smearing. The meta-GGA r²SCAN and the screened hybrid HSE06 each relaxed all the atoms, at a fixed lattice. The learned potential PET-MAD proposed the forms. Each defect is in its lowest held charge, and a group such as OH is whole unless a note says otherwise. A layer's band edges are calculated apart, in the same functional on a k-mesh, and lined up by the potential at its inner atoms. They are the bulk material's, and lack a thin layer's confinement, though a monolayer's are those of the lone sheet. A crystal's have r²SCAN's shift from spin–orbit coupling, which nothing else has, and a glass's lie in the tails of its bands. Against 10 measured activation energies of H₂'s reaction with dangling bonds and of the H's loss, with zero-point terms, HSE06 was 0.35 eV off on average (16% of their size). That missed our marks, but beat predicting no change between like cases. The others' mean misses were: HISS 0.36 eV (17%), r²SCAN 0.39 eV (18%). At the Si and Ge of a channel, its barriers counted from H₂ in the gas were on average 0.33 eV too low (21%), and its energies to free an H atom 0.48 eV too high (18%). Some of the measured barriers count from H₂ dissolved in the oxide, which could move that first error by 0.1 eV (6%) either way. Those are all in Si, SiGe, SiC or SiO₂, and no other material's, passivant's or step's energy was checked. r²SCAN's anharmonic X–H stretches were on average 2.6% from 12 measured ones, some of them on free surfaces. That failed our check, as it did no better between like cases than predicting no change. Against 10 measured levels of dangling bonds at Si and SiC under SiO₂, HSE06 was 0.58 eV off on average (28% of the gap). That failed our check, as it did no better between like cases than predicting no change. On Si its +1/0 levels were on average 0.31 eV too low (28%), and its 0/−1 levels 0.13 eV too high (12%). On SiC those of a C adatom over a second-layer C, which may not be the measured centre, were 2.01 eV too high (62%). Against 46 measured levels of main-group defects in bulk crystals, placed in the middle of such stacks' channels, HSE06 gave a value for 43, and was 0.13 eV off on average (7% of the gap). That missed our marks, but beat predicting no change between like cases. Against 24 measured levels of transition metals placed likewise, HSE06 was 0.18 eV off on average (13% of the gap). That passed our check. Against 9 measured levels in insulators, which are less surely assigned, HSE06 gave a value for 7, and was 0.54 eV off on average (8% of the insulator's calculated gap), mostly too low. That missed our marks, but beat predicting no change between like cases. Against 36 measured valence offsets at insulators, HSE06 was 0.73 eV off on average (36% of their size), mostly too low. That missed our marks, but beat predicting no change between like cases. HSE06's isotropic hyperfine couplings were a median of 22% from 9 measured ones. That missed our marks, but beat predicting no change between like cases. For Al₂O₃ on As-terminated In₀.₅Ga₀.₅As(001), the HSE06 barrier for holes from In₀.₅Ga₀.₅As into amorphous Al₂O₃, as a mean over its interfaces, is 1.17 eV (44%) over one laboratory's measurement. For Al₂O₃ on As-terminated In₀.₅Ga₀.₅As(001), the HSE06 barrier for electrons from the valence edge of In₀.₅Ga₀.₅As into amorphous Al₂O₃, as a mean over its interfaces, is 1.76 eV (52%) under the median of 2 laboratories' measurements. On Al₂O₃ on As-terminated In₀.₅Ga₀.₅As(001): Its faces' As was allowed to bond to the film's metal but not to O, which sets a large dipole. Seven As atoms there are threefold. In HSE06 the film's bands, and probably its defects' levels with them, lie 1.7 eV lower against the channel than on a cation-terminated (001) face, and the barrier for electrons is 1.1 eV in place of 2.8. Measured barriers are nearer the latter."], "members": [{"member": "2 F", "note": "At mid-gap HSE06 has the charge 0 when bare, and −1 with the passivant. In HSE06's charge −1 the passivant has left the defect's own atoms, and bonds to In13, Al115 and Al233. In HSE06's charge −2 the passivant has left the defect's own atoms, and bonds to In13, Al115 and Al233. Bare: In r²SCAN charge 0 lies 0.49 eV lower, by its relaxation alone, once the clean stack itself has rebonded, which isn't counted here. Bare: In HSE06 these atoms have left their sites in the clean stack, by up to 1.9 Å: in charge +1, As8. The energies and levels of such a charge include that rearrangement. With the passivant: In HSE06 these atoms have left their sites in the clean stack, by up to 2.0 Å: in charge 0, As7 and As8; in charge −1 and −2, As8. The energies and levels of such a charge include that rearrangement.", "HSE06": -7.4, "HISS": -8.11, "r²SCAN": -7.85}, {"member": "2 H", "note": "In HSE06's charge +2 the passivant has left the defect's own atoms, and bonds to O167 and O176. Bare: In r²SCAN charge 0 lies 0.49 eV lower, by its relaxation alone, once the clean stack itself has rebonded, which isn't counted here. Bare: In HSE06 these atoms have left their sites in the clean stack, by up to 1.9 Å: in charge +1, As8. The energies and levels of such a charge include that rearrangement. With the passivant: In HSE06 these atoms have left their sites in the clean stack, by up to 1.9 Å: in charge +2, As8 and Al111. The energies and levels of such a charge include that rearrangement.", "HSE06": -0.48, "HISS": -0.65, "r²SCAN": -0.52}, {"member": "F", "note": "At mid-gap HSE06 has the charge 0 when bare, and −1 with the passivant. In HSE06's charge +1 the passivant has left the defect's own atoms, and bonds to Al115 and Al147. In HSE06's charge 0 the passivant has left the defect's own atoms, and bonds to Al115. In HSE06's charge −1 the passivant has left the defect's own atoms, and bonds to Al115 and Al142. In HSE06's charge +1 the named bond is still whole, and another has broken. Bare: In r²SCAN charge 0 lies 0.49 eV lower, by its relaxation alone, once the clean stack itself has rebonded, which isn't counted here. Bare: In HSE06 these atoms have left their sites in the clean stack, by up to 1.9 Å: in charge +1, As8. The energies and levels of such a charge include that rearrangement. With the passivant: In HSE06 these atoms have left their sites in the clean stack, by up to 2.5 Å: in charge +1, As5; in charge 0 and −1, As8. The energies and levels of such a charge include that rearrangement. With the passivant: In HSE06's charge 0 and −1 one of the stack's own H atoms has left its bond (As8–H108), which makes another defect. Its energy and levels include that reaction. ", "HSE06": -4.16, "HISS": -4.42}, {"member": "H", "note": "At mid-gap HSE06 has the charge 0 when bare, and +1 with the passivant. In HSE06's charge +2 the passivant has left the defect's own atoms, and bonds to O167. In HSE06's charge +1 the passivant has left the defect's own atoms, and bonds to As1. Bare: In r²SCAN charge 0 lies 0.49 eV lower, by its relaxation alone, once the clean stack itself has rebonded, which isn't counted here. Bare: In HSE06 these atoms have left their sites in the clean stack, by up to 1.9 Å: in charge +1, As8. The energies and levels of such a charge include that rearrangement. With the passivant: In HSE06 these atoms have left their sites in the clean stack, by up to 1.9 Å: in charge +2, 0 and −1, As8. The energies and levels of such a charge include that rearrangement.", "HSE06": -0.48, "HISS": -0.52}]}, {"quantity": "the level 0/−1 with the passivant, in eV over the valence edge of In₀.₅Ga₀.₅As"}, {"quantity": "the level +2/+1 with the passivant, in eV over the valence edge of In₀.₅Ga₀.₅As"}, {"quantity": "the level +1/0 with the passivant, in eV over the valence edge of In₀.₅Ga₀.₅As"}, {"quantity": "the level +1/−1 with the passivant, in eV over the valence edge of In₀.₅Ga₀.₅As"}]}